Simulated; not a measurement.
{"formula": "LuIr", "space_group": "Pm-3m", "property": "relaxed structure and ground state", "method": {"name": "MS2", "program": "VASP 6.6.1", "in_general": "The crystal is relaxed with density functional theory in VASP, a plane-wave PAW code, using MS2, a meta-GGA functional, with spin. DFT starts from a learned potential's guess (PET-MAD or PET-OMat) where that lies near the starting structure, and from the starting structure too where the guess goes far. A few collinear magnetic orders are tried wherever a moment survives, and the relaxation keeps the starting symmetry unless such an order lowers it. All this is at 0 K, for perfectly ordered crystals, without zero-point energy, spin–orbit coupling, a Hubbard U or long-range dispersion forces. VASP gives the energies, forces and stresses, and our own optimiser moves the atoms and the cell, with the stress corrected for the finite cutoff. In our tests, runs on one structure settled in states up to 0.17 eV per atom apart, and volumes were up to 8% too small."}, "values": {"volume_Å3_per_atom": 18.26, "density_g_per_cm3": 16.7, "formation_energy_eV_per_atom": -0.827, "band_gap_eV": 0.0, "magnetic_order": "none"}, "structure": {"cell": {"a": 3.318}, "sites": [["Lu", "1a", 0, 0, 0], ["Ir", "1b", 0.5, 0.5, 0.5]], "relaxed_in": "MS2", "starting_structure": "a measured one from the Crystallography Open Database", "before_relaxation": {"space_group": "Pm-3m", "cell": {"a": 3.332}, "sites": [["Lu", "1a", 0, 0, 0], ["Ir", "1b", 0.5, 0.5, 0.5]]}}, "measured": ["Measured at an unlisted temperature: a = 3.332 Å (Dwight et al., Acta Crystallographica 18, 835, 1965; COD 2310895). The relaxed volume is 1.3% smaller."], "notes_on_the_results": {"notes": ["Relaxed LuIr: space group Pm-3m, 2 atoms in the primitive cell, 18.26 Å³ per atom, 16.70 g/cm³", "Neighbours: Lu has 8 Ir at 2.87 Å and 6 Lu at 3.32 Å. Ir has 8 Lu at 2.87 Å and 6 Ir at 3.32 Å.", "Formation energy: −0.827 eV per atom, from hcp Lu (space group P6_3/mmc) and fcc Ir (space group Fm-3m).", "Magnetism: no moments. No lower state came from starting with parallel or opposed spins.", "Band gap (MS2): none, so it is a metal. The density of states at the Fermi level, averaged over about 0.1 eV, is 0.32 per eV per atom."]}, "run_times": {"this_calculation": ["VASP, MS2 single point, 7 runs (light settings): from 40 s (2 atoms, 128 k-points, spin-polarised) to 11 min (4 atoms, 512 k-points, spin-polarised) on 4 vCPUs (AMD EPYC), summing to 32 min.", "The learned potential PET-OMat, finite-difference Hessian to precondition DFT's relaxation, 2 runs (2 atoms): 9 to 13 s each on 4 vCPUs (AMD EPYC).", "VASP, MS2 relaxation, 2 runs (2 atoms, 3 steps): 2.9 min (1,372 k-points) and 5.5 min (3,456 k-points) on 4 vCPUs (AMD EPYC).", "VASP, MS2 single point with band energies (2 atoms, 1,372 k-points, bands at 118 k-points): 2.3 min on 4 vCPUs (AMD EPYC).", "Together these used 2.8 vCPU-hours."]}}